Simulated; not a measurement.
{"formula": "TiH2Cl3", "space_group": "P6_3/mmc", "property": "refractive index and optical absorption", "method": {"name": "r²SCAN+U+rVV10 by independent particles, moved to HSE06's gap, without excitons, local fields, phonons or spin–orbit coupling", "program": "dft", "known_error": "We have no test on magnets, and in our tests on 54 other crystals with direct gaps over 1.2 eV, it missed the refractive index measured below the gap by 3% on average."}, "notes": ["In a magnet one shift for all transitions is crude, and those within an ion's own shell, which colour many such crystals, are missing. Local fields would lower the index and the absorption most for light polarised perpendicular to its chains.", "The onsets share the error of HSE06's gap. In our tests on 44 magnetic insulators of 3d metals, HSE06 missed the measured gap, mostly an edge of absorption, by 0.7 eV on average, and was usually too wide.", "The remaining notes are on the crystal's structure and ground state.", "In our tests on five chlorides and bromides, the gap in r²SCAN with a U was up to 1.5 eV too narrow.", "r²SCAN+U+rVV10 can choose the wrong magnetic order, or give one to a crystal that really has none.", "A U can give moments to a compound with one d electron that really has none, as it does the metal SrVO₃, and VO₂, whose ions really pair."], "structure": {"cell": {"a": 6.969, "c": 5.879}, "sites": [["Ti", "2a", 0, 0, 0], ["H", "4f", "1/3", "2/3", 0.1867], ["Cl", "6h", 0.8403, 0.6806, 0.25]], "relaxed_in": "r²SCAN+U+rVV10 (U = 1.4 eV on Ti)", "starting_structure": "a calculated one from the Alexandria database"}, "values": {"refractive_index_at_long_wavelengths": 1.82, "electronic_permittivity": 3.31, "refractive_index_at_589_nm": 1.88, "refractive_index_at_589_nm_by_polarisation": {"across c": 1.8, "along c": 2.02}, "birefringence_at_long_wavelengths": 0.187, "birefringence_at_589_nm": 0.224, "abbe_number": null, "onset_of_direct_absorption_at_1_per_μm_eV": 4.0, "onset_above_band_gap_eV": 1.47, "onset_of_direct_absorption_at_10_per_μm_eV": 4.03, "direct_absorption_at_589_nm_per_μm": 0, "efficiency_of_an_ideal_solar_cell_0.5_μm_thick_by_direct_absorption_percent": 1.9}, "ground_state": {"method": "r²SCAN+U+rVV10", "program": "dft", "energy_above_hull_meV_per_atom": 28, "magnetic_order": "antiferromagnetic"}, "notes_on_the_results": {"notes": ["Every transition is moved up by 0.92 eV, which makes the least direct gap 2.54 eV, as in HSE06. That is also its band gap, to within 0.02 eV.", "The transition across r²SCAN+U+rVV10's least direct gap is forbidden or nearly so: its Kane energy 2|p|²/m is under 0.01 eV. The first transition at that point whose mean Kane energy is 1 eV or more lies 1.54 eV higher.", "Direct absorption that is under 1 per μm, but can still matter in a thick piece, begins at the least direct gap of 2.54 eV.", "Some polarisation reaches 1 per μm at 4.00 eV, and at 4.17 eV all of them do, a spread of 0.17 eV. By axis, it is first reached at 4.08 eV across c and 4.00 eV along c.", "Up to 10 eV, the mean ε₂, smoothed by 0.1 eV, has 5 peaks, of which the lowest in energy and the most prominent are 1.9 at 4.1 eV, 3.0 at 4.8 eV, 3.3 at 6.8 eV and 3.0 at 7.7 eV.", "The mean index rises by 0.0563 from 656 to 486 nm, for an Abbe number of 15.6, which doesn't count, since the crystal absorbs at or near those wavelengths.", "Sunlight (AM1.5G) offers 5.8 mA/cm² above the band gap of 2.53 eV, of which a film 500 nm thick on a mirror, with no reflection at its front, absorbs 1.0. With only the radiative loss of a perfect absorber with that gap, a film's efficiency would be 1.9%."]}, "run_times": {"this_property": ["HSE06 single point with band energies (24 atoms, 18 k-points, bands at 7 k-points, spin-polarised): 34 s on 16 vCPUs (AMD EPYC).", "r²SCAN+U+rVV10 single point with independent-particle optics (24 atoms, 80 k-points, 40-point k-mesh for the optics, 185 bands, k·p interpolation between the k-points, spin-polarised): 45 s on 16 vCPUs (AMD EPYC).", "r²SCAN+U+rVV10 single point with independent-particle optics (24 atoms, 80 k-points, 1 k-point for the optics, 59 empty bands, spin-polarised): 29 s on 16 vCPUs (AMD EPYC).", "Together these used 29 vCPU-minutes."]}}